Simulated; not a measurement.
{"title": "Selective deposition: binding and first reactions of MoO₂Cl₂ [dichlorodioxomolybdenum] on W(110), with half a layer of O in threefold hollows (2×1)", "notation": "A star marks what is bound to the surface.", "series": [{"series": "Selective deposition: MoO₂Cl₂ [dichlorodioxomolybdenum] on each surface", "what_changes": "the surface"}, {"series": "Selective deposition: each precursor on W(110), with half a layer of O in threefold hollows (2×1)", "what_changes": "the precursor"}], "method": {"slab": "The slab was cut from the bulk crystal, with 4 atomic layers. The lowest 2 are held at the bulk's places. For this record DFT relaxed all but the 32 held atoms of the slab's 72 (W₆₄O₈), in a periodic cell of 10.95 by 10.95 Å at 109° (1.13 nm²) that is 27.5 Å high.", "dft": "Plane-wave PAW DFT, with a cutoff of 540 eV (around which the plane waves fade out), a 3×3 mesh of k-points centred on Γ, Gaussian smearing of 0.2 eV and a dipole correction. Each gas is one molecule in a box, at the same cutoff. Structures were converged on r²SCAN+rVV10's own forces, to 0.03 eV/Å unless a doubt says otherwise, by our optimiser, in which a learned potential only chooses the next point. Each energy is then a single point with a search for lower electronic states, magnetic ones included. The values in optB88-vdW, rev-vdW-DF2 and RPBE are such single points on r²SCAN+rVV10's structures, and not those methods' own minima or saddles. RPBE has no dispersion term, so can put a state that dispersion binds, as it does a large adsorbed molecule, far too high.", "search_for_poses": "Poses of the whole molecule were proposed by the learned potential PET-MAD-S 1.6.0 and another learned potential, from 208 starts and by brief heating. DFT relaxed 6 of the lowest. The bound state is the lowest that stayed whole, of those and of the reactions' own starts, and a lower one may exist.", "search_for_reactions": "The sorts of reaction were chosen by rule, from the molecule's groups and the face's sites. Each was searched with the potential PET-MAD (PET-MAD-S 1.6, learned from r²SCAN without spin), with D3(BJ) added, from many docked starts at a few sites of each kind and from the lowest poses, by climbing from half-made bonds and by driving them. DFT followed the likeliest paths of the likeliest sorts, going by their tops and by how firmly their products are held. A product is its own path's, and a lower one may lie at another site. A saddle has a negative curvature in DFT, and was followed down on both sides. No barrier was searched for between the gas, the bound state and a path's own start. A lower path, or another reaction altogether, may exist.", "warnings": "The optimiser's points go through the program's interface for dynamics, which can warn of a trajectory's energy whenever the search jumps to an unrelated structure. A real change of electronic state at a given structure shows against its single point, and is then listed as a doubt.", "states": "All of these are r²SCAN+rVV10's, unless a key names another method. An atom's number is its place in the cell, and a bonded neighbour is any atom within about 1.3 times the sum of the covalent radii, which at a saddle can be a mere contact. Energies count from the surface before the step, with any arriving gas far away. An imaginary wavenumber is from DFT's curvature along a direction that the optimiser's model gave, so its size is a lower limit. Atoms' moments are Hirshfeld's. Where a molecule has no bound empty level, its LUMO is a state of its box. A d band's centre is taken from 10 eV below the Fermi level to 5 eV above. The dipole is the whole cell's, and is positive where its positive end is on top. Lists of vibrations hold the other atoms still, and so can give a smaller imaginary one. Positions are those of the molecule and the atoms that hold it, with the vacuum along +z."}, "known_errors": ["This method's transition states missed our check against measurements: r²SCAN+rVV10 put 18 of 19, mostly of small molecules on silicon and metals, lower against the gas than experiments do, and was off by 0.38 eV on average (76% of their mean size, or 3.7 decades in a rate at 250 °C), and rev-vdW-DF2 by 0.30 eV (59%). A second check judged r²SCAN+rVV10's mean errors by pass marks that we fixed beforehand. Its measurements are mostly of small molecules, and its desorptions mostly of weakly bound ones, near 200 K. The 55 free-energy barriers to desorption from metals were 22% off, mostly too high, which passes, but is no better than guessing one value for all (rev-vdW-DF2 was 30% off, mostly too low, and misses). Without Au and Ag r²SCAN+rVV10's error is 32%, which would miss. The 31 on bare oxides and graphite were 18% off, which passes (rev-vdW-DF2 was 29% off, and misses). The 20 prefactors of desorption were 1.5 decades off, mostly too high, which only just passes, but is no better than guessing one value for all. The 16 free-energy barriers to a first reaction on metals were 26% off, mostly too low, which misses (rev-vdW-DF2 was 26% off, mostly too low, and misses). The 14 free-energy barriers to a layer's decomposition on metals were 51% off, mostly too high, which misses, and is no better than guessing one value for all (rev-vdW-DF2 was 50% off, and misses). The worst was four times too high, in a perfect layer that left its fragments no free site, and 3 more layers gave no value. The 10 chances that a precursor reacts at a collision were 4.2 decades off, too high in 8, which misses, and is no better than guessing one value for all (rev-vdW-DF2 was 4.0 decades off, too high in 8, and misses). About half of those references are our estimates from the dose that saturates a face, whereas the calculation is for its best site. The 12 chances that H₂ or CH₄ reacts at a collision with a metal were 1.6 decades off, too high in 12, which passes (rev-vdW-DF2 was 1.0 decades off, too high in 10, and passes). The 43 full layers' densities were 27% off, which misses. On metals the outcome was right for 42 of 43 molecules that react on heating, and 18 of 27 that leave whole, which misses. Another 5 of its slowest cases hadn't ended. No rate was checked for a precursor of Mo, Ru or Hf, on a native oxide, or for any precursor on a layer.", "In r²SCAN+rVV10, 39 bound states moved by 0.02 eV on average (1% of the binding), and by 0.2 eV at most. The tops of 34 fastest reactions moved by 0.11 eV (11% of the barrier): four were lower by 0.1 to 0.5 eV, and three were higher, the worst by 0.8 and 1.2 eV. Once a slower reaction's top fell by 0.5 eV, which made it the fastest. Both searches share their potentials and their rules for sites, so they can miss the same path.", "Outside the rates, energies are electronic ones, extrapolated to no smearing, with no zero-point, thermal or entropy terms and no spin–orbit coupling. They hold for this slab and coverage, and the slab's size wasn't varied for this case.", "The face is one ideal slab, without steps, defects or impurities other than any that its description names, and it carries one such molecule in each cell.", "These are calculated steps on ideal slabs, and no forecast of whether or where a film grows, even where the methods agree. A rule that we built on such steps called 22 of 50 published cases of selective deposition rightly (44%), where always saying “no selectivity” gets 25."], "binding": {"value": {"quantity": "adsorption energy, which is negative where it binds. With its sign turned it's the barrier to desorption, if none lies in the way of adsorption", "eV": {"r²SCAN+rVV10": -2.5, "optB88-vdW": -2.03, "rev-vdW-DF2": -2.07, "RPBE": -0.11}, "agreement": "The slab's 3 methods with dispersion agree on the sign, and span 0.47 eV, or 19% of r²SCAN+rVV10's value. RPBE, without dispersion, has the same sign as r²SCAN+rVV10."}, "relaxed_poses_above_the_lowest_in_r²SCAN+rVV10_eV": "0.00 (it reacted), 0.00 (it reacted), 0.15, 0.28 (it reacted), 0.43, 0.53 (it reacted). These are the relaxations' own energies, before any search for a lower magnetic state.", "held_by": "3 bonds between its Mo and the face's W, 5 bonds between its O and the face's W and 1 bond between its Mo and the face's O", "shortest_distances_Å": {"its Mo to the face's W": 2.63, "its O to the face's W": 2.08, "its Mo to the face's O": 2.23}, "its_most_stretched_bond": "Mo–O, by 24%", "states": {"the surface alone": {"bonded_neighbours_Å": {"W52": "O68 2.04, 10 W at 2.63 to 3.19", "W64": "O72 2.05, O71 2.07, 10 W at 2.63 to 3.19"}, "bader_charges_e": {"W52": 0.38, "W64": 0.64}, "work_function_eV": 5.13, "d_band_centres_from_the_fermi_level_eV": {"W52": -0.55, "W64": -0.48}, "dipole_e_Å": 0.0}, "the free molecule": {"bonded_neighbours_Å": {"Mo73": "O75 1.68, O74 1.68, Cl77 2.25, Cl76 2.25"}, "bader_charges_e": {"Mo73": 2.46}, "homo_lumo_gap_eV": {"r²SCAN+rVV10": 4.18}}, "the bound molecule": {"bonded_neighbours_Å": {"W52": "O68 2.06, O74 2.09, 10 W at 2.67 to 3.29, Mo73 2.81", "W64": "O72 2.03, O74 2.16, O71 2.16, Mo73 2.63, 10 W at 2.68 to 3.28", "Mo73": "O75 1.92, O74 2.08, O71 2.23, Cl77 2.29, Cl76 2.29, W64 2.63, W52 2.81, W63 2.88"}, "bader_charges_e": {"W52": 0.64, "W64": 0.83, "Mo73": 1.78, "sum over the atoms from the gas": -1.37}, "work_function_eV": 5.78, "dipole_e_Å": -0.43}}, "vibrations": {"method": "r²SCAN+rVV10, harmonic, with imaginary wavenumbers written as negative", "moving_atoms": "Cl2MoO3", "zero_point_energy_less_the_reactants_eV": 0.02, "wavenumbers_per_cm": [559, 529, 486, 469, 442, 419, 394, 390, 382, 363, 342, 207, 170, 145, 129, 100, 72, 64]}, "positions_Å": "W49 -0.14 15.58 12.72; W51 1.73 10.40 12.81; W52 0.90 12.99 12.66; W63 -0.91 10.26 12.73; W64 -1.78 12.88 12.81; Mo73 -0.46 12.06 14.94; O74 -0.36 13.94 14.04; O75 0.39 10.42 14.40; Cl76 -1.94 12.74 16.54; Cl77 1.33 12.59 16.26"}, "reactions": [{"sort": "scission of its Mo–Cl bond", "equation": "MoO₂Cl₂ → MoO₂Cl* + Cl*", "reacting_bonds": {"where_the_path's_search_began": "over one W atom", "bonds_to_break": ["Mo73–Cl76"], "pairs_that_the_search_drew_together": ["Mo73–W57", "Cl76–W57"]}, "outcome": "Two saddles were found on the path. The product has a lower form, which a learned potential found and DFT relaxed, and the way to it wasn't calculated. The reaction energy is that form's.", "values": [{"quantity": "barrier, from the bound molecule to the highest saddle", "eV": {"r²SCAN+rVV10": 0.24, "optB88-vdW": 0.24, "rev-vdW-DF2": 0.31, "RPBE": -0.01}, "agreement": "The slab's 3 methods with dispersion span 0.07 eV, or 29% of r²SCAN+rVV10's value."}, {"quantity": "energy of the highest saddle, from the reactants apart", "eV": {"r²SCAN+rVV10": -2.26, "optB88-vdW": -1.79, "rev-vdW-DF2": -1.75, "RPBE": -0.12}, "agreement": "The slab's 3 methods with dispersion agree on the sign, and span 0.51 eV, or 23% of r²SCAN+rVV10's value. RPBE, without dispersion, has the same sign as r²SCAN+rVV10."}, {"quantity": "reaction energy with all the products on the surface, from the reactants apart", "eV": {"r²SCAN+rVV10": -2.91, "optB88-vdW": -2.37, "rev-vdW-DF2": -2.43, "RPBE": -0.59}, "agreement": "The slab's 3 methods with dispersion agree on the sign, and span 0.54 eV, or 19% of r²SCAN+rVV10's value. RPBE, without dispersion, has the same sign as r²SCAN+rVV10."}], "notes": ["In the potential, 11 of the 29 paths that were found reached the product with no saddle."], "states": [{"state": "the path's start", "is": "a minimum", "energy_eV": -2.31, "lengths_Å": {"Mo73–Cl76": 2.4, "Mo73–W57": 3.48, "Cl76–W57": 2.57}, "bonded_neighbours_Å": {"W57": "O69 2.12, Cl76 2.57, 10 W at 2.62 to 3.33", "Mo73": "O75 1.66, O74 2.08, Cl77 2.28, Cl76 2.40, W58 2.84", "Cl76": "Mo73 2.40, W57 2.57"}, "bader_charges_e": {"W57": 0.57, "Mo73": 2.01, "Cl76": -0.55, "sum over the atoms from the gas": -0.93}, "moments_muB": {"cell": 1.01, "W57": -0.01, "Mo73": 0.84, "Cl76": 0.04}, "work_function_eV": 5.63, "dipole_e_Å": -0.33, "other_bonds_since_the_reactants": "W54–O74, W58–Mo73, W58–O74 and W59–O74 formed"}, {"state": "saddle 1", "is": "a saddle", "energy_eV": -2.28, "lengths_Å": {"Mo73–Cl76": 2.4, "Mo73–W57": 3.21, "Cl76–W57": 2.56}, "imaginary_wavenumber_per_cm": 28, "bonded_neighbours_Å": {"W57": "O69 2.14, Cl76 2.56, 10 W at 2.61 to 3.37, Mo73 3.21", "Mo73": "O75 1.65, O74 2.06, Cl77 2.28, Cl76 2.40, W58 2.87, W57 3.21", "Cl76": "Mo73 2.40, W57 2.56"}, "bader_charges_e": {"W57": 0.54, "Mo73": 1.98, "Cl76": -0.55, "sum over the atoms from the gas": -0.92}, "moments_muB": {"cell": 1.0, "W57": 0.01, "Mo73": 0.78, "Cl76": 0.04}, "work_function_eV": 5.65, "dipole_e_Å": -0.34, "other_bonds_since_the_reactants": "W54–O74, W58–Mo73 and W58–O74 formed"}, {"state": "intermediate 1", "is": "a minimum", "energy_eV": -2.3, "lengths_Å": {"Mo73–Cl76": 2.41, "Mo73–W57": 3.05, "Cl76–W57": 2.57}, "other_bonds_since_the_reactants": "W54–O74, W58–Mo73 and W58–O74 formed"}, {"state": "saddle 2", "is": "a saddle", "energy_eV": -2.26, "lengths_Å": {"Mo73–Cl76": 2.57, "Mo73–W57": 2.87, "Cl76–W57": 2.6}, "imaginary_wavenumber_per_cm": 45, "bonded_neighbours_Å": {"W57": "O69 2.14, Cl76 2.60, 10 W at 2.64 to 3.33, Mo73 2.87", "Mo73": "O75 1.65, O74 1.98, Cl77 2.29, Cl76 2.57, W57 2.87, W58 2.92, W53 3.25", "Cl76": "Mo73 2.57, W57 2.60, W60 2.92"}, "bader_charges_e": {"W57": 0.46, "Mo73": 1.91, "Cl76": -0.56, "sum over the atoms from the gas": -0.97}, "moments_muB": {"cell": 0.88, "W57": -0.02, "Mo73": 0.63, "Cl76": 0.03}, "work_function_eV": 5.69, "dipole_e_Å": -0.37, "other_bonds_since_the_reactants": "W53–Mo73, W54–O74, W58–Mo73, W58–O74 and W60–Cl76 formed"}, {"state": "the path's end", "is": "a minimum", "energy_eV": -2.65, "lengths_Å": {"Mo73–Cl76": 3.5, "Mo73–W57": 2.87, "Cl76–W57": 2.69}, "bonded_neighbours_Å": {"W57": "O69 2.10, 10 W at 2.62 to 3.42, Cl76 2.69, Mo73 2.87", "Mo73": "O75 1.66, O74 1.98, Cl77 2.27, W58 2.77, W57 2.87, W53 3.11, W54 3.40", "Cl76": "W60 2.43, W56 2.58, W57 2.69"}, "bader_charges_e": {"W57": 0.58, "Mo73": 1.72, "Cl76": -0.54, "sum over the atoms from the gas": -1.17}, "work_function_eV": 5.52, "dipole_e_Å": -0.27, "other_bonds_since_the_reactants": "W53–Mo73, W54–Mo73, W54–O74, W56–Cl76, W58–Mo73, W58–O74 and W60–Cl76 formed"}, {"state": "the settled product", "bonded_neighbours_Å": {"W57": "O69 2.05, 10 W at 2.61 to 3.29, Cl76 2.73, Mo73 3.39", "Mo73": "O75 1.67, O74 2.09, O65 2.13, Cl77 2.32, W53 2.80, W58 2.82, W54 2.89, W57 3.39", "Cl76": "W60 2.43, W56 2.56, W57 2.73"}, "bader_charges_e": {"W57": 0.59, "Mo73": 1.84, "Cl76": -0.52}, "work_function_eV": 5.83, "dipole_e_Å": -0.46}], "vibrations_at_its_top": {"method": "r²SCAN+rVV10, harmonic, with imaginary wavenumbers written as negative", "moving_atoms": "Cl2MoO2", "zero_point_energy_less_the_reactants_eV": -0.0, "wavenumbers_per_cm": [1030, 500, 465, 393, 332, 231, 219, 186, 150, 130, 116, 98, 80, 75, -42]}, "positions_Å": {"saddle 2": "W53 6.32 5.09 12.64; W54 5.51 7.72 12.77; W57 8.97 5.27 12.83; W58 8.13 7.77 12.73; W60 9.96 2.65 12.71; Mo73 7.83 6.31 15.25; O74 6.89 7.83 14.39; O75 9.06 6.97 16.12; Cl76 8.80 3.94 15.06; Cl77 6.16 5.55 16.62", "the settled product": "W54 5.43 7.79 12.68; W56 7.28 2.59 12.74; W57 9.01 5.29 12.78; W58 8.15 7.76 12.68; W59 7.15 10.40 12.73; W60 9.98 2.57 12.72; Mo73 6.85 6.74 14.97; O74 6.90 8.62 14.06; O75 8.04 6.00 15.88; Cl76 8.77 3.35 14.68; Cl77 5.46 7.66 16.57"}}, {"sort": "scission of its Mo–O bond", "equation": "MoO₂Cl₂ → MoOCl₂* + O*", "reacting_bonds": {"where_the_path's_search_began": "with the molecule's Mo brought to an O atom bonded to three W, and its O to a W atom bonded to one O and ten W", "bonds_to_break": ["Mo73–O74"], "pairs_that_the_search_drew_together": ["Mo73–O72", "O74–W57"]}, "outcome": "One saddle was found on the path.", "values": [{"quantity": "barrier, from the bound molecule to the highest saddle", "eV": {"r²SCAN+rVV10": 0.26, "optB88-vdW": 0.17, "rev-vdW-DF2": 0.26, "RPBE": -0.02}, "agreement": "The slab's 3 methods with dispersion span 0.09 eV, or 35% of r²SCAN+rVV10's value."}, {"quantity": "energy of the highest saddle, from the reactants apart", "eV": {"r²SCAN+rVV10": -2.23, "optB88-vdW": -1.86, "rev-vdW-DF2": -1.81, "RPBE": -0.13}, "agreement": "The slab's 3 methods with dispersion agree on the sign, and span 0.42 eV, or 19% of r²SCAN+rVV10's value. RPBE, without dispersion, has the same sign as r²SCAN+rVV10."}, {"quantity": "reaction energy with all the products on the surface, from the reactants apart", "eV": {"r²SCAN+rVV10": -2.69, "optB88-vdW": -2.23, "rev-vdW-DF2": -2.19, "RPBE": -0.5}, "agreement": "The slab's 3 methods with dispersion agree on the sign, and span 0.50 eV, or 19% of r²SCAN+rVV10's value. RPBE, without dispersion, has the same sign as r²SCAN+rVV10."}], "states": [{"state": "the saddle", "is": "a saddle", "energy_eV": -2.23, "lengths_Å": {"Mo73–O74": 2.6, "Mo73–O72": 2.1, "O74–W57": 2.13}, "imaginary_wavenumber_per_cm": 119, "bonded_neighbours_Å": {"W57": "O69 2.09, O74 2.13, 10 W at 2.63 to 3.26", "O72": "W64 2.08, W61 2.16, W60 2.16, Mo73 2.10", "Mo73": "O75 1.77, O72 2.10, O71 2.52, Cl76 2.24, Cl77 2.27, W60 2.71, W59 3.06", "O74": "W60 2.02, W57 2.13, W56 2.13"}, "bader_charges_e": {"W57": 0.67, "O72": -1.18, "Mo73": 2.0, "O74": -1.14, "sum over the atoms from the gas": -0.99}, "moments_muB": {"cell": 0.37, "W57": 0.0, "O72": 0.0, "Mo73": 0.35, "O74": 0.0}, "work_function_eV": 5.55, "dipole_e_Å": -0.27, "other_bonds_since_the_reactants": "W56–O74, W59–Mo73, W59–O75, W60–Mo73, W60–O74 and O71–Mo73 formed"}, {"state": "the path's end", "is": "a minimum", "energy_eV": -2.69, "lengths_Å": {"Mo73–O74": 3.34, "Mo73–O72": 2.14, "O74–W57": 2.04}, "bonded_neighbours_Å": {"W57": "O74 2.04, O69 2.10, 10 W at 2.63 to 3.23", "O72": "W64 2.08, W61 2.14, W60 2.14, Mo73 2.14", "Mo73": "O75 1.81, O72 2.14, O71 2.15, Cl76 2.27, Cl77 2.30, W60 2.81, W59 2.91, W64 3.12", "O74": "W60 2.02, W57 2.04, W56 2.07"}, "bader_charges_e": {"W57": 0.72, "O72": -1.18, "Mo73": 1.95, "O74": -1.11, "sum over the atoms from the gas": -1.12}, "moments_muB": {"cell": 0.71, "W57": 0.0, "O72": 0.01, "Mo73": 0.63, "O74": 0.0}, "work_function_eV": 5.75, "dipole_e_Å": -0.4, "other_bonds_since_the_reactants": "W56–O74, W59–Mo73, W59–O75, W60–Mo73, W60–O74, W64–Mo73 and O71–Mo73 formed, and W59–O71 parted"}]}], "rates": {"about": "Rates are by transition-state theory, from each named method's energies on r²SCAN+rVV10's structures, with a value for each temperature. The spread is the range of the methods' logarithms. rev-vdW-DF2 and optB88-vdW are close kin, so their agreement shows little. Gases are ideal, with their translation, rigid rotation, symmetry number and spin. Calculated vibrations are r²SCAN+rVV10's harmonic ones, of the whole molecule and of the surface's light atoms that it engages. A small imaginary one counts as real, and any under 50 cm⁻¹ is raised to that. Estimated vibrations come from a rule of ours, which turns a gas's rigid motions into soft vibrations and is fitted to calculated ones, so their prefactors are only typical ones. On 919 calculated states, most of them outside that fit, it misses the free energy's thermal part by 12% on average (about 13-fold in a rate at 280 °C), and by far more with bulky ligands, so it's shifted to match a like calculated state where there is one. Every site is taken to cover 0.2 nm², to match the calculated one, to ignore its neighbours and to trap each molecule that strikes it while it's empty. Desorption follows from that by detailed balance. “At once” marks a constant over kT/h, about 10¹³ s⁻¹, where this theory fails and no spread is given. A reaction's rate is how fast an unreacted site is converted for good, if that were its only reaction. A product can fall back until its by-product leaves, or until a further step uses it up, which is assumed to take a second. Only the time that a site spends unreacted is counted, so a rate can exceed that step's. The rate includes the wait for a molecule, so it can't exceed the collisions, and methods that all reach that limit may still differ on the barrier. Tunnelling, other conformers and a weakly bound molecule's free gliding are left out, so the spread isn't the whole error. These are single steps on an ideal face, and not rates of growth.", "celsius": [150, 250, 350, 450], "gas_pressure_Pa": 10, "log10_collisions_with_a_site_per_second": [4.3, 4.2, 4.2, 4.1], "the_whole_molecule": {"vibrations": "calculated", "entropy_of_adsorption_J_per_mol_K_at_250_C_and_1_bar": -206, "desorption": {"log10_prefactor_per_second_at_250_C": 18.8, "arrhenius_activation_energy_eV_at_250_C": {"r²SCAN+rVV10": 2.41, "rev-vdW-DF2": 1.98, "optB88-vdW": 1.95}, "log10_rate_constant_per_second": {"r²SCAN+rVV10": [-10.0, -4.4, -0.7, 1.9], "rev-vdW-DF2": [-4.8, -0.3, 2.8, 4.9], "optB88-vdW": [-4.4, 0.0, 3.0, 5.1], "spread": [5.6, 4.4, 3.7, 3.2]}}, "log10_share_of_sites_taken_if_it_did_not_react": {"r²SCAN+rVV10": [0.0, 0.0, 0.0, 0.0], "rev-vdW-DF2": [0.0, 0.0, 0.0, -0.8], "optB88-vdW": [0.0, 0.0, 0.0, -1.0], "spread": [0.0, 0.0, 0.0, 1.0]}}, "reactions": [{"equation": "MoO₂Cl₂ → MoO₂Cl* + Cl*", "note": "By r²SCAN+rVV10 at 350 °C its product mostly falls back, so its rate rests on the assumed further step, and would be higher if that is quicker.", "vibrations": "calculated", "over_its_transition_state_from_the_bound_molecule": {"log10_prefactor_per_second_at_250_C": 13.4, "arrhenius_activation_energy_eV_at_250_C": {"r²SCAN+rVV10": 0.24, "rev-vdW-DF2": 0.32, "optB88-vdW": 0.25}, "log10_rate_constant_per_second": {"r²SCAN+rVV10": [10.5, 11.1, 11.4, 11.7], "rev-vdW-DF2": [9.6, 10.3, 10.8, 11.2], "optB88-vdW": [10.4, 11.0, 11.4, 11.7], "spread": [0.9, 0.8, 0.6, 0.5]}}, "log10_reverse_rate_constant_per_second": {"r²SCAN+rVV10": [5.1, 6.6, 7.6, 8.3], "rev-vdW-DF2": [4.8, 6.4, 7.4, 8.2], "optB88-vdW": [6.0, 7.3, 8.2, 8.8], "spread": [1.2, 0.9, 0.8, 0.6]}, "log10_rate_of_first_reaching_its_product_per_site_per_second": {"r²SCAN+rVV10": [4.3, 4.2, 4.2, 4.1], "rev-vdW-DF2": [4.3, 4.2, 4.2, 4.1], "optB88-vdW": [4.3, 4.2, 4.2, 4.1], "spread": [0.0, 0.0, 0.0, 0.0]}, "log10_rate_per_site_per_second_if_it_were_the_only_reaction": {"r²SCAN+rVV10": [4.2, 4.0, 3.7, 3.3], "rev-vdW-DF2": [4.1, 3.8, 3.3, 2.2], "optB88-vdW": [4.0, 3.6, 3.1, 1.8], "spread": [0.2, 0.4, 0.6, 1.5]}}, {"equation": "MoO₂Cl₂ → MoOCl₂* + O*", "note": "By r²SCAN+rVV10 at 150 °C its product mostly falls back, so its rate rests on the assumed further step, and would be higher if that is quicker.", "vibrations": "calculated and estimated", "over_its_transition_state_from_the_bound_molecule": {"log10_prefactor_per_second_at_250_C": 13.2, "log10_rate_constant_per_second": {"r²SCAN+rVV10": [10.1, 10.7, 11.1, 11.4], "rev-vdW-DF2": [10.1, 10.7, 11.1, 11.4], "optB88-vdW": [11.1, 11.5, 11.8, 12.0], "spread": [1.0, 0.8, 0.7, 0.6]}}, "log10_rate_per_site_per_second_if_it_were_the_only_reaction": {"r²SCAN+rVV10": [2.8, 2.3, 2.1, 1.9], "rev-vdW-DF2": [1.9, 1.6, 1.5, 0.5], "optB88-vdW": [2.8, 2.4, 2.1, 0.9], "spread": [0.9, 0.8, 0.6, 1.4]}}]}, "run_times": ["placing of the adsorbate's starts, by geometry alone: 2 s on 4 vCPUs (Intel Xeon).", "relaxations with a learned potential, and not DFT, 2 runs (77 atoms): 2 to 21 s each on one shared H100.", "anneals by molecular dynamics, and relaxations with a learned potential, and not DFT, 3 runs (77 atoms): 13 to 55 s each on one shared H100.", "search for poses with the learned potential PET-MAD-S 1.6.0 and D3 (77 atoms): 636 s on 16 vCPUs (AMD EPYC).", "r²SCAN+rVV10 relaxation, with the learned potential PET-MAD choosing the steps, 11 runs (72 to 77 atoms): 155 to 1,868 s each on 16 vCPUs (AMD EPYC, Intel Xeon).", "r²SCAN+rVV10 single point, with a search for lower electronic states, 15 runs (72 to 77 atoms): 881 to 3,378 s each on 16 vCPUs (AMD EPYC, Intel Xeon).", "r²SCAN+rVV10 relaxation of a molecule in the DFT code, with the learned potential PET-MAD choosing the steps (5 atoms): 22 s on 8 vCPUs (AMD EPYC).", "r²SCAN+rVV10 single point of a molecule in the DFT code, with a search for lower electronic states (5 atoms): 33 s on 8 vCPUs (AMD EPYC).", "search for the step's paths with the learned potential PET-MAD and D3(BJ), 2 runs (77 atoms): 1,492 to 3,041 s each on 16 vCPUs (AMD EPYC).", "r²SCAN+rVV10 search for saddles and their ends in the DFT code, with the learned potential PET-MAD choosing the steps, 3 runs (77 atoms): 15,577 to 55,864 s each on 32 vCPUs (AMD EPYC, Intel Xeon).", "r²SCAN+rVV10 single point, with a search for lower electronic states, 6 runs (77 atoms): 386 to 935 s each on 32 vCPUs (AMD EPYC, Intel Xeon).", "rev-vdW-DF2 single point, with a search for lower electronic states, 3 runs (72 to 77 atoms): 310 to 1,017 s each on 16 vCPUs (AMD EPYC, Intel Xeon).", "optB88-vdW single point, with a search for lower electronic states, 3 runs (72 to 77 atoms): 498 to 1,366 s each on 16 vCPUs (AMD EPYC, Intel Xeon).", "RPBE single point, with a search for lower electronic states, 3 runs (72 to 77 atoms): 347 to 651 s each on 16 vCPUs (AMD EPYC, Intel Xeon).", "rev-vdW-DF2 single point of a molecule in the DFT code, with a search for lower electronic states (5 atoms): 16 s on 8 vCPUs (AMD EPYC).", "optB88-vdW single point of a molecule in the DFT code, with a search for lower electronic states (5 atoms): 15 s on 8 vCPUs (AMD EPYC).", "RPBE single point of a molecule in the DFT code, with a search for lower electronic states (5 atoms): 9 s on 8 vCPUs (AMD EPYC).", "rev-vdW-DF2 single points on 4 structures in the DFT code, with a search for lower electronic states (77 atoms): 3,010 s on 32 vCPUs (Intel Xeon).", "optB88-vdW single points on 4 structures in the DFT code, with a search for lower electronic states (77 atoms): 878 s on 32 vCPUs (AMD EPYC).", "RPBE single points on 4 structures in the DFT code, with a search for lower electronic states (77 atoms): 2,730 s on 32 vCPUs (Intel Xeon).", "r²SCAN+rVV10 relaxation, with the learned potential PET-MAD choosing the steps (77 atoms): 1,576 s on 32 vCPUs (Intel Xeon).", "rev-vdW-DF2 single points on 3 structures in the DFT code, with a search for lower electronic states (77 atoms): 669 s on 32 vCPUs (AMD EPYC).", "optB88-vdW single points on 3 structures in the DFT code, with a search for lower electronic states (77 atoms): 1,117 s on 32 vCPUs (Intel Xeon).", "RPBE single points on 3 structures in the DFT code, with a search for lower electronic states (77 atoms): 545 s on 32 vCPUs (AMD EPYC).", "r²SCAN+rVV10 force constants by finite differences in the DFT code, 6 runs (72 to 77 atoms): 950 to 5,316 s each on 16 vCPUs (AMD EPYC, Intel Xeon).", "r²SCAN+rVV10 force constants by finite differences in the DFT code (5 atoms): 143 s on 8 vCPUs (AMD EPYC).", "r²SCAN+rVV10 force constants by finite differences in the DFT code (77 atoms): 5,188 s on 32 vCPUs (Intel Xeon)."]}